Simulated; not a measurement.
{"formula": "Mg2AuZn3", "space_group": "Fmmm", "property": "plasma frequency and Fermi velocity", "method": {"name": "r²SCAN", "program": "The DFT code and BoltzTraP2 26.3.1", "known_error": "In our tests on 28 metals, its plasma frequencies missed the measured ones by 13% in the median and were mostly too high, most of all in the magnets Fe and FeSn, at 1.7 and 2.6 times the measured."}, "notes": ["BoltzTraP2 interpolated the bands from 3449 irreducible k-points. The sums over the Fermi surface are at 300 K, without spin–orbit coupling. The plasma frequency is Drude's, unscreened. All electrons are taken to have one mean free path λ, which isn't calculated. Correlations that make electrons heavier are left out."], "structure": {"cell": {"a": 5.993, "b": 8.798, "c": 15.241}, "sites": [["Mg", "8f", 0.25, 0.25, 0.25], ["Mg", "8g", 0.2481, 0, 0], ["Au", "8i", 0, 0, 0.1662], ["Zn", "8i", 0, 0, 0.3357], ["Zn", "16m", 0, 0.2461, 0.4182]], "relaxed_in": "r²SCAN", "starting_structure": "a calculated one from the Alexandria database"}, "values": {"plasma_frequency_eV": 7.21, "rms_fermi_velocity_1e5_m_per_s": 11.6, "resistivity_times_mean_free_path_1e-16_ohm_m2": 11.3, "lowest_plasma_frequency_eV": 7.13, "highest_plasma_frequency_eV": 7.3, "resistivity_times_mean_free_path_along_best_axis_1e-16_ohm_m2": 11.2, "resistivity_times_mean_free_path_along_worst_axis_1e-16_ohm_m2": 11.4}, "ground_state": {"method": "r²SCAN", "program": "dft", "energy_above_hull_meV_per_atom": 39, "magnetic_order": "none"}, "notes_on_the_results": {"notes": ["The plasma frequency is 7.30 eV along a, 7.21 along b and 7.13 along c, with a root mean square of 7.21. On their own k-mesh, these sums have 0.25 states per eV and atom at the Fermi level.", "The resistivity times λ is 11.2 × 10⁻¹⁶ Ω m² along b, 11.3 along a and 11.4 along c, with a harmonic mean of 11.3.", "The remaining notes are on the crystal's structure and ground state.", "The crystal lies 39 meV per atom above another structure of this formula, one built by analogy with a form of Mg₂RhZn₃, in space group R-3m."]}, "run_times": {"this_property": ["r²SCAN single point with band energies, 11 runs (12 atoms, 240 k-points): from 6 s (bands at 70 k-points) to 58 s (bands at 1,240 k-points) on 16 vCPUs, summing to 5.5 min.", "BoltzTraP2, band interpolation and Boltzmann transport, 4 runs (12 atoms): from 16 s (7 bands, 456 irreducible k-points) to 25 s (7 bands, 1,240 irreducible k-points) on 4 vCPUs (Intel Xeon), summing to 87 s.", "BoltzTraP2, band interpolation and Boltzmann transport (12 atoms, 7 bands, 3,449 irreducible k-points): 45 s on 32 vCPUs (AMD EPYC).", "Together these used 2.0 vCPU-hours."]}}